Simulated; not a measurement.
{"formula": "C16H12N3O4Re", "space_group": "P-1", "property": "orbital make-up of the electronic states", "method": {"name": "r²SCAN+rVV10, with Löwdin's projections of the states", "program": "our DFT code", "known_error": "In our tests on 61 crystals, our DFT code and VASP agreed within 0.05 eV on a centre and 1 point on a share nine times in ten, but another choice of orbitals often changes a share by 10 to 60% of itself, and typically moves a centre by 0.1 eV, or by 0.3 for an early metal's d and 0.7 for a metal's p."}, "notes": ["Our DFT code projects the states on free atoms' orbitals, made orthogonal by Löwdin's method, and our own script averages over energy, so counts and shares are approximate.", "A shell's centre is the mean energy of the middle 80% of its filled states, over all its element's atoms, and its marks are the means around their 10% and 90% points. Its count includes its share of the bonds, so a formally empty shell has one too.", "What a shell has below the lowest energy that is counted, as in the 2s bands of N, O and F, is left out, so its count can be short.", "Energies are from the valence-band top, and states are counted down to −12 eV. A shell may have gaps between its marks, so its centre is a mean and needn't be a level. Weight in a distant band can pull a mark far out, and the centre too.", "The shares of the highest filled and the lowest empty state are means over any states that are degenerate with them. Those within 0.3 eV can differ, since a flatter band nearby can outweigh that state.", "The rest of the states lies in shells that aren't named, such as most elements' outer s, or in no orbital, as between the atoms. Most metals' empty p shells aren't projected on, so their neighbours' counts and shares take in part of that weight.", "These states are calculated without spin–orbit coupling, which would split Re 5d.", "The remaining notes are on the crystal's structure and ground state.", "In a crystal of molecules, the gap in r²SCAN+rVV10 was typically 35 to 45% narrower than by G₀W₀ in our tests."], "structure": {"cell": {"a": 8.547, "b": 8.637, "c": 11.38, "alpha": 78.57, "beta": 90.15, "gamma": 69.31}, "sites": [["N", "2i", 0.1366, 0.5046, 0.1802], ["N", "2i", 0.1851, 0.3132, 0.4213], ["N", "2i", 0.2452, 0.1736, 0.2342], ["H", "2i", 0.0107, 0.8067, 0.7739], ["H", "2i", 0.0677, 0.1079, 0.9885], ["H", "2i", 0.1144, 0.8074, 0.357], ["H", "2i", 0.1135, 0.2808, 0.7119], ["H", "2i", 0.1459, 0.8107, 0.5756], ["H", "2i", 0.2057, 0.7136, 0.1267], ["H", "2i", 0.2355, 0.5258, 0.879], ["H", "2i", 0.2934, 0.2288, 0.9896], ["H", "2i", 0.3, 0.3585, 0.5634], ["H", "2i", 0.4532, 0.094, 0.7226], ["H", "2i", 0.4926, 0.8179, 0.1622], ["H", "2i", 0.4783, 0.9837, 0.8728], ["Re", "2i", 0.3667, 0.3297, 0.2873], ["C", "2i", 0.0157, 0.4383, 0.1793], ["C", "2i", 0.0331, 0.7696, 0.4204], ["C", "2i", 0.0473, 0.2356, 0.9405], ["C", "2i", 0.0502, 0.7725, 0.5413], ["C", "2i", 0.0624, 0.2672, 0.3826], ["C", "2i", 0.0683, 0.2587, 0.2513], ["C", "2i", 0.0936, 0.2788, 0.6185], ["C", "2i", 0.1062, 0.6646, 0.1214], ["C", "2i", 0.1414, 0.4684, 0.8795], ["C", "2i", 0.1727, 0.3033, 0.9411], ["C", "2i", 0.1991, 0.3211, 0.537], ["C", "2i", 0.2895, 0.0211, 0.2055], ["C", "2i", 0.4261, 0.5018, 0.3385], ["C", "2i", 0.4557, 0.8367, 0.6042], ["C", "2i", 0.4741, 0.9351, 0.1916], ["C", "2i", 0.4895, 0.6768, 0.8409], ["O", "2i", 0.1887, 0.9517, 0.1886], ["O", "2i", 0.3514, 0.9351, 0.5343], ["O", "2i", 0.4028, 0.6866, 0.9197], ["O", "2i", 0.4589, 0.6068, 0.3707]], "relaxed_in": "r²SCAN+rVV10", "starting_structure": "a measured one from the Crystallography Open Database"}, "values": {"filled_shells": {"N 2p": {"electrons_per_atom": 3.6, "centre_eV": -5.0, "lower_mark_eV": -9.9, "upper_mark_eV": -1.5}, "H 1s": {"electrons_per_atom": 0.7, "centre_eV": -6.08, "lower_mark_eV": -9.8, "upper_mark_eV": -3.6}, "Re 5d": {"electrons_per_atom": 5.7, "centre_eV": -2.54, "lower_mark_eV": -7.7, "upper_mark_eV": -0.3}, "C 2p": {"electrons_per_atom": 2.6, "centre_eV": -5.53, "lower_mark_eV": -9.4, "upper_mark_eV": -2.1}, "O 2p": {"electrons_per_atom": 4.5, "centre_eV": -5.15, "lower_mark_eV": -8.3, "upper_mark_eV": -0.7}}, "shares_within_0.3_eV_of_the_valence_band_top_percent": {"O 2p": 28, "Re 5d": 28, "N 2p": 27, "C 2p": 14, "the rest": 2}, "shares_within_0.3_eV_of_the_conduction_band_bottom_percent": {"C 2p": 68, "N 2p": 24, "O 2p": 3, "the rest": 5}, "shares_of_the_highest_filled_state_percent": {"N 2p": 29, "O 2p": 28, "Re 5d": 27, "C 2p": 14, "the rest": 2}, "shares_of_the_lowest_empty_state_percent": {"C 2p": 68, "N 2p": 23, "O 2p": 3, "the rest": 6}}, "ground_state": {"method": "r²SCAN+rVV10", "program": "our DFT code", "energy_above_hull_meV_per_atom": 202, "magnetic_order": "none"}, "run_times": {"this_property": ["Our DFT code, r²SCAN+rVV10 single point with density of states (72 atoms, 48 k-points, 245-point k-mesh for the density of states): 2.7 min on 16 vCPUs (AMD EPYC)."]}}